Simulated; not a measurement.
{"formula": "Hg3CdF8", "space_group": "Pm-3m", "property": "effective masses", "method": {"name": "r²SCAN without spin–orbit coupling or phonons, as the bare bands' conductivity masses, averaged over each edge's carriers at 300 K", "program": "The DFT code and BoltzTraP2 26.3.1", "known_error": "We have no test on bands as narrow as its holes', whose masses depend strongly on the functional, and whose real carriers often hop as small polarons, while in our tests the electrons' masses of 12 semiconductors were 8% off HSE06's."}, "notes": ["The distance to the next band is the least at one k-point, among the states within 0.1 eV of the edge.", "Spin–orbit coupling on its heavy atoms can change the masses markedly.", "The remaining notes are on the crystal's structure and ground state.", "The gap of a halide in r²SCAN is typically 25 to 35% too narrow, by our tests.", "With spin–orbit coupling a gap in r²SCAN is usually too narrow, so it needn't be nearer the real one than the gap without."], "structure": {"cell": {"a": 5.508}, "sites": [["Hg", "3c", 0, 0.5, 0.5], ["Cd", "1a", 0, 0, 0], ["F", "8g", 0.2459, 0.2459, 0.2459]], "relaxed_in": "r²SCAN", "starting_structure": "a calculated one from the Alexandria database"}, "values": {"electron_mass_mₑ": 0.35, "electron_density_of_states_mass_mₑ": 0.35, "effective_density_of_conduction_states_at_300_K_per_cm3": 5.1e+18, "conduction_bottom_at": "Γ", "distance_to_the_next_conduction_band_eV": 3.85, "hole_mass_mₑ": 9.3, "hole_density_of_states_mass_mₑ": 18, "effective_density_of_valence_states_at_300_K_per_cm3": 2e+21, "valence_top_at": "Γ", "distance_to_the_next_valence_band_eV": 0.0}, "ground_state": {"method": "r²SCAN", "program": "dft", "energy_above_hull_meV_per_atom": 2, "magnetic_order": "none"}, "notes_on_the_results": {"notes": ["Three bands meet at the valence top, to within 5 meV."]}, "run_times": {"this_property": ["r²SCAN single point with band energies, 3 runs (12 atoms, 54 k-points): from 9 s (bands at 8 k-points) to 16 s (bands at 115 k-points) on 4 vCPUs (Intel Xeon), summing to 37 s.", "r²SCAN single point with band energies, 3 runs (12 atoms, 54 k-points): from 9 s (bands at 320 k-points) to 13 s (bands at 119 k-points) on 16 vCPUs (Intel Xeon), summing to 32 s.", "BoltzTraP2, band interpolation and Boltzmann transport (12 atoms, 10 bands, 246 irreducible k-points): 19 s on 4 vCPUs (AMD EPYC).", "Together these used 12 vCPU-minutes."]}}